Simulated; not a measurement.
{"formula": "Zr6TiAs2", "space_group": "P-62m", "property": "Bader charges", "method": {"name": "r²SCAN, with Bader's analysis of an all-electron density by linearised augmented plane waves (LAPW), on the structure that was relaxed by PAW", "program": "The DFT code, after a first analysis in the DFT code", "known_error": "LAPW is used since a first analysis by PAW showed a very flat density between the atoms. There a small change of the density can create, remove or multiply the electrons outside the atoms, and the DFT code warns that even a small error or strain can change an atom's charge by over 1 e. We give no figure for LAPW's own error, and these values are for one functional, one volume and one k-mesh, and for its default basis. A larger basis can still change or remove a faint maximum."}, "notes": ["Sites are numbered by element in the order of the structure's list, and are given only where an element's atoms differ by 0.05 e or more.", "A Bader charge is not an oxidation state: in a salt it's usually smaller, and in an alloy it also counts how the atoms share the space.", "Our own script averages the atoms' charges, and gives any maximum of the density on a bond between two like atoms of a non-metal or metalloid to those atoms.", "Electrons between the atoms, as in an electride, count as an atom's unless the density has a maximum there."], "values": {"mean_charges_e": {"Zr": 0.8, "Ti": -1.01, "As": -1.88}, "charges_of_unlike_sites_e": {"Zr1": 0.98, "Zr2": 0.61}, "mean_basin_volumes_Å3": {"Zr": 18.5, "Ti": 20.6, "As": 26.3}}, "structure": {"cell": {"a": 7.425, "c": 3.864}, "sites": [["Zr", "3f", 0.4154, 0, 0], ["Zr", "3g", 0.7477, 0, 0.5], ["Ti", "1a", 0, 0, 0], ["As", "2d", "1/3", "2/3", 0.5]], "relaxed_in": "r²SCAN", "starting_structure": "a calculated one from the Open Quantum Materials Database"}, "ground_state": {"method": "r²SCAN", "program": "dft", "energy_above_hull_meV_per_atom": 99, "magnetic_order": "none"}, "notes_on_the_results": {"notes": ["LAPW finds no maxima of the density that belong to no atom, but a small change of the density could create some.", "A run by PAW on the same build, with a cutoff of 700 eV, has no electrons outside the atoms, and the same charges within 0.01 e."]}, "run_times": {"this_property": ["r²SCAN single point with Bader charges (9 atoms, 637 k-points): 79 s on 4 vCPUs (Intel Xeon).", "r²SCAN all-electron LAPW single point with Bader charges (9 atoms, 637 k-points): 7.4 min on 4 vCPUs (Intel Xeon).", "r²SCAN single point with Bader charges (9 atoms, 637 k-points, 700 eV cutoff): 25 s on 4 vCPUs (Intel Xeon).", "Together these used 36 vCPU-minutes."]}}